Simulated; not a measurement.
{"formula": "Zr2TiPd4Sb4", "space_group": "I-42m", "property": "Seebeck coefficient against doping and temperature", "of": {"carriers": "holes"}, "method": {"name": "Boltzmann equation at a constant relaxation time, on HSE06's bands with spin–orbit coupling, as our own script fitted them to its levels and r²SCAN's", "program": "The DFT code and BoltzTraP2 26.3.1", "known_error": "In our tests on 16 doped crystals with gaps under 1 eV in r²SCAN, it missed 66 measured coefficients by 20 μV/K in the median, and nine in ten by under 70."}, "notes": ["BoltzTraP2 interpolated the bands from 200 k-points that symmetry leaves distinct, and misses further points near the edges by about 3 meV.", "In an intermetallic compound of a transition metal, HSE06 can make the gap far too wide.", "Each mass is that of one parabolic band with as many holes and the same conductivity or Seebeck coefficient. Those are of the holes alone, and count the undoped crystal's own among them.", "While one sign of carrier conducts, the coefficient depends on how the relaxation time changes with energy, and not on its length. The second set of values has scattering in proportion to the density of states, which in doped crystals missed measurements by more, nearly always falling short, and sometimes had the wrong sign.", "Doping only moves the Fermi level in the static crystal's bands, which is crude at 10²¹ per cm³. Phonon drag and polarons are left out, and whether the crystal can be so doped or so heated isn't calculated."], "caution": "Some of these results are doubtful; see the notes after them.", "structure": {"cell": {"a": 6.287, "c": 12.426}, "sites": [["Zr", "4d", 0, 0.5, 0.25], ["Ti", "2a", 0, 0, 0], ["Pd", "8i", 0.2336, 0.2336, 0.1255], ["Sb", "4c", 0, 0.5, 0], ["Sb", "4e", 0, 0, 0.2634]], "relaxed_in": "r²SCAN", "starting_structure": "a calculated one from the Open Quantum Materials Database"}, "values": {"net_doping_per_cm3": [1e+18, 1e+19, 1e+20, 1e+21], "seebeck_coefficient_microvolt_per_K": {"300 K": [533, 335, 142, 56], "600 K": [617, 423, 232, 98], "900 K": [191, 464, 296, 134]}, "seebeck_coefficient_with_scattering_by_density_of_states_microvolt_per_K": {"300 K": [511, 313, 116, 6], "600 K": [561, 368, 170, 19], "900 K": [136, 389, 218, 51]}, "seebeck_coefficient_by_axis_microvolt_per_K": {"a": {"300 K": [532, 334, 140, 47], "600 K": [610, 415, 223, 85], "900 K": [275, 457, 282, 118]}, "c": {"300 K": [685, 501, 391, 115], "600 K": [802, 643, 433, 179], "900 K": [-215, 534, 435, 213]}}, "conductivity_over_relaxation_time_1e18_per_ohm_m_s": {"300 K": [0.047, 0.47, 4.6, 32], "600 K": [0.041, 0.41, 3.9, 30], "900 K": [0.099, 0.35, 3.3, 26]}, "conductivity_over_relaxation_time_by_axis_1e18_per_ohm_m_s": {"a": {"300 K": [0.071, 0.7, 6.8, 42], "600 K": [0.06, 0.59, 5.6, 38], "900 K": [0.12, 0.48, 4.5, 32]}, "c": {"300 K": [0.00076, 0.0077, 0.1, 12], "600 K": [0.0044, 0.044, 0.53, 13], "900 K": [0.051, 0.094, 0.92, 13]}}, "undoped_seebeck_coefficient_microvolt_per_K": {"600 K": 34, "900 K": -5}, "undoped_seebeck_coefficient_with_scattering_by_density_of_states_microvolt_per_K": {"600 K": -146, "900 K": -29}, "undoped_seebeck_coefficient_by_axis_microvolt_per_K": {"a": {"600 K": 212, "900 K": 100}, "c": {"600 K": -711, "900 K": -383}}, "undoped_conductivity_over_relaxation_time_1e18_per_ohm_m_s": {"600 K": 0.0037, "900 K": 0.093}, "undoped_conductivity_over_relaxation_time_by_axis_1e18_per_ohm_m_s": {"a": {"600 K": 0.0044, "900 K": 0.11}, "c": {"600 K": 0.0021, "900 K": 0.061}}, "undoped_carriers_of_each_sign_per_cm3": {"600 K": 4.6e+16, "900 K": 1.4e+18}, "fermi_level_below_the_valence_band_top_eV": {"300 K": [-0.1, -0.04, 0.04, 0.21], "600 K": [-0.26, -0.14, -0.01, 0.19], "900 K": [-0.39, -0.26, -0.08, 0.16]}, "conductivity_mass_in_electron_masses": {"300 K": [0.6, 0.6, 0.62, 0.88], "600 K": [0.69, 0.69, 0.72, 0.95], "900 K": [0.83, 0.83, 0.86, 1.1]}, "seebeck_mass_in_electron_masses": {"300 K": [1.4, 1.3, 1.2, 1.9], "600 K": [1.3, 1.3, 1.4, 1.8], "900 K": [1.5, 1.5, 1.5, 1.7]}, "highest_power_factor_over_relaxation_time_1e10_W_per_m_K2_s": {"300 K": 10, "600 K": 29, "900 K": 47}, "doping_at_that_power_factor_per_cm3": {"300 K": 1e+21, "600 K": 8e+20, "900 K": 8e+20}, "seebeck_coefficient_at_that_power_factor_microvolt_per_K": {"300 K": 57, "600 K": 108, "900 K": 148}, "with_a_coefficient_of_at_least_100_microvolt_per_K": {"highest_power_factor_over_relaxation_time_1e10_W_per_m_K2_s": {"300 K": 9.4}, "doping_at_that_power_factor_per_cm3": {"300 K": 7e+19}, "seebeck_coefficient_at_that_power_factor_microvolt_per_K": {"300 K": 166}}, "gap_of_these_bands_eV": 0.79}, "ground_state": {"method": "r²SCAN", "program": "dft", "energy_above_hull_meV_per_atom": 6, "magnetic_order": "none"}, "notes_on_the_results": {"notes": ["The bands are r²SCAN's, corrected by a fit to HSE06's own levels at 47 k-points. Near the edges the fit misses a point that is left out of it by about 8 meV, on average.", "The bands have a gap of 0.79 eV, against a gap of 0.65 eV in r²SCAN with spin–orbit coupling. HSE06 was made self-consistent on a thin k-mesh, which can widen a narrow gap by about 0.05 eV.", "Within 0.3 eV of their top, the valence bands have maxima at the zone-boundary point k = (0.5, 0.5, 0) (one valley), at Γ (one valley, 0.11 eV lower), at Γ (one valley, 0.14 eV lower) and at Γ (one valley, 0.28 eV lower). Here k is in the reciprocal axes of the conventional cell. Valleys with a barrier of under 15 meV between them count as one.", "The undoped crystal's own electrons and holes change the coefficient by 10 μV/K or more up to 10¹⁹ per cm³ at 900 K, and the second set's often at heavier doping and lower temperature too. Those values hang on the gap, and on giving electrons and holes the same relaxation time.", "The undoped values hang on the gap, and the coefficient above all on the assumption that electrons and holes have the same relaxation time. At 600 K the two sets disagree even in its sign, so the bands alone don't settle it. At 600 K they hold only for a perfect crystal, since a real one's defects can outnumber so few carriers. At 300 K the gap is too wide for the sums to give them.", "The values without an axis are for grains of all orientations side by side. It can conduct under 5% as well along c as it does at best, so the coefficient there is of little use, and a few carriers of the other sign can set it.", "The highest power factor is sought among the dopings of 10¹⁷ to 10²¹ per cm³ that give the coefficient the carriers' own sign, and leave the Fermi level within 0.5 eV of the gap. At 300 K its coefficient is under 100 μV/K in size, so the carriers' own conduction of heat would leave a poor thermoelectric.", "The remaining notes are on the crystal's structure and ground state.", "Without spin–orbit coupling, a narrow gap in r²SCAN of a compound of Sb, Te, Hg or Tl can be too wide as well as too narrow."]}, "run_times": {"this_property": ["r²SCAN+SOC single point with band energies, 9 runs (11 atoms, 75 k-points): from 13 s (bands at 2 k-points) to 42 s (bands at 56 k-points) on 16 vCPUs (AMD EPYC), summing to 4.2 min.", "Gaussian-process model of a hybrid's correction to the bands, 4 runs: 2 to 3 s each on 4 vCPUs (AMD EPYC), summing to 9 s.", "HSE06+SOC single point with band energies, 4 runs (11 atoms, 16 k-points, light settings): from 2.8 min (bands at 9 k-points) to 3.5 min (bands at 12 k-points) on 16 vCPUs (AMD EPYC), summing to 13 min.", "BoltzTraP2, band interpolation and Boltzmann transport (11 atoms, 24 bands, 200 irreducible k-points): 12 s on 4 vCPUs (AMD EPYC).", "BoltzTraP2, band interpolation and search for valleys (11 atoms, 24 bands, 200 irreducible k-points): 10 s on 4 vCPUs (AMD EPYC).", "Together these used 4.5 vCPU-hours."]}}